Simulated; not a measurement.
{"formula": "CsCrVCl6", "space_group": "P312", "property": "electric field gradients and quadrupole couplings", "method": {"name": "r²SCAN+U+rVV10 (U = 1 eV on Cr and 1 eV on V)", "program": "dft", "known_error": "In our tests on 74 crystals, none a known magnet or with a U, 83 quadrupole couplings lay typically 10% from the measured ones, but small ones can be far off, and in four salts with nearly degenerate d orbitals Fe's Mössbauer splittings were mostly 1.6 to 3 times too large."}, "notes": ["The gradients are for atoms at rest. Vzz is the tensor's principal value of largest size. A coupling is the size of eQVzz/h, for the isotope's tabulated quadrupole moment Q (Stone, IAEA, INDC(NDS)-0833, 2021).", "The gradients are those of the magnetic state, whose order, uneven filling of the orbitals or slight distortion can give a site a gradient or an asymmetry that the structure's symmetry forbids. Where it makes a site's atoms differ, the largest is given. An NQR line leaves out the hyperfine field of that order, which would split it.", "The remaining notes are on the crystal's structure and ground state.", "In our tests on five chlorides and bromides, the gap in r²SCAN with a U was up to 1.5 eV too narrow.", "r²SCAN+U+rVV10 can choose the wrong magnetic order, or give one to a crystal that really has none."], "caution": "Some of these results are doubtful; see the notes after them.", "values": {"sites": {"Cs": {"Vzz_1e21_V_per_m2": -9.45, "asymmetry": 0.0, "isotope": "133Cs", "quadrupole_coupling_size_MHz": 0.784, "highest_NQR_line_MHz": 0.168}, "Cr": {"Vzz_1e21_V_per_m2": 0.35, "asymmetry": 0.0, "isotope": "53Cr", "quadrupole_coupling_size_MHz": 1.26, "highest_NQR_line_MHz": 0.632}, "V": {"Vzz_1e21_V_per_m2": 0.55, "asymmetry": 0.0, "isotope": "51V", "quadrupole_coupling_size_MHz": 0.693, "highest_NQR_line_MHz": 0.149}, "Cl": {"Vzz_1e21_V_per_m2": -9.77, "asymmetry": 0.97, "Vzz_axis": "at 88° to its shortest bond (to Cr)", "isotope": "35Cl", "quadrupole_coupling_size_MHz": 19.3, "highest_NQR_line_MHz": 11.1}}}, "structure": {"cell": {"a": 6.255, "c": 7.824}, "sites": [["Cs", "1a", 0, 0, 0], ["Cr", "1d", "1/3", "2/3", 0.5], ["V", "1f", "2/3", "1/3", 0.5], ["Cl", "6l", 0.0136, 0.3682, 0.3261]], "relaxed_in": "r²SCAN+U+rVV10 (U = 1 eV on Cr and 1 eV on V)", "starting_structure": "a calculated one from the Alexandria database"}, "ground_state": {"method": "r²SCAN+U+rVV10", "program": "dft", "energy_above_hull_meV_per_atom": 42, "magnetic_order": "ferromagnetic", "kind_of_order_is_decided_in_this_method": false}, "notes_on_the_results": {"notes": ["By Löwdin's projections, Cl's p orbital along the axis of Vzz holds 1.94 electrons, and the two across it 1.77 each on average. These counts move charge from anions to cations, so they compare only between sites with like neighbours, and to about 0.03 electron. In our tests an imbalance of under 0.2 electron followed the gradient poorly.", "Where the asymmetry is near 1, Vzz's sign and axis say little.", "The remaining notes are on the crystal's structure and ground state.", "The magnetic order is undecided, since the lowest states are too close to rank with confidence."]}, "run_times": {"this_property": ["r²SCAN+U+rVV10 single point with electric field gradients (9 atoms, 192 k-points, spin-polarised): 12 s on 16 vCPUs (AMD EPYC).", "r²SCAN+U+rVV10 single point (9 atoms, 192 k-points, spin-polarised): 33 s on 16 vCPUs (Intel Xeon).", "Together these used 12 vCPU-minutes."]}}